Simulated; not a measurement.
{"formula": "AgMgF6", "space_group": "P-1", "property": "phonon spectrum", "method": {"name": "harmonic phonons by finite displacements in r²SCAN", "program": "The DFT code for the forces and phonopy 4.13 for the interpolation, with our own scripts for the force constants and sums", "known_error": "In our tests of r²SCAN on magnetic insulators, mostly with a U, the highest optical frequency at Γ, without any longitudinal shift, was typically 1% from the measured one and at worst 35% (17 crystals), and the entropy, which lacks the spins' part, up to 22% too low (4)."}, "notes": ["The force constants are from frozen waves at 8 distinct wavevectors, on a superlattice that is at least 9 Å across.", "The LO–TO splitting is from Born charges and ε∞ found by perturbation theory with PBEsol+U, on the crystal as relaxed in PBEsol+U, with a U of 5 eV on Ag, so the longitudinal modes and the highest frequency are less sure than the rest.", "The optical frequencies at Γ are without the shift of the longitudinal modes.", "On a superlattice under 10 Å across the displacements may be off by 5% or more, since it has few of the long waves on which they rest.", "The sums over the modes are given whether or not the crystal survives to each temperature, and leave out anharmonicity, thermal expansion and the spins' part.", "An instability between the calculated wavevectors could be missed, as could a weak one to a uniform strain.", "The Debye temperature is that of a Debye spectrum with the same mean frequency, and can lie far from the usual one, which rests on the sound waves.", "The dispersion's lines are in the reciprocal axes of the conventional cell, and run from Γ up to the wave that doubles the primitive cell. A point with * is interpolated, which is least sure for the lowest branches, and can make a real mode imaginary. At ζ = 0 the longitudinal modes have their shift for that direction. On a superlattice under 10 Å across, a low mode with * can be off by half or more, as one was in our test of HfVGe.", "Wavevectors q are in the reciprocal axes of the conventional cell.", "The remaining notes are on the crystal's structure and ground state.", "r²SCAN can choose the wrong magnetic order, or give one to a crystal that really has none."], "caution": "The crystal's structure or ground state is in some doubt; see the notes after the results.", "structure": {"cell": {"a": 4.933, "b": 4.966, "c": 5.364, "alpha": 64.53, "beta": 62.91, "gamma": 61.71}, "sites": [["Ag", "1a", 0, 0, 0], ["Mg", "1h", 0.5, 0.5, 0.5], ["F", "2i", 0.0934, 0.7613, 0.7493], ["F", "2i", 0.2545, 0.5936, 0.2582], ["F", "2i", 0.3886, 0.1028, 0.7552]], "relaxed_in": "r²SCAN", "starting_structure": "a calculated one from the Alexandria database"}, "values": {"has_imaginary_modes": false, "highest_frequency_cm-1": 620, "optical_frequencies_at_gamma_cm-1": [132, 137, 148, 184, 204, 217, 229, 231, 243, 244, 246, 265, 310, 344, 355, 379, 434, 500, 536, 579, 580], "highest_longitudinal_frequency_at_gamma_cm-1": 615, "frequencies_at_zone_boundary_cm-1": {"q = (1/2, 0, 1/2)": [64, 70, 105, 106, 121, 166, 169, 190, 209, 214, 223, 237, 239, 254, 257, 315, 345, 356, 406, 466, 500, 527, 581, 590], "q = (0, 1/2, 1/2)": [72, 77, 103, 113, 134, 168, 169, 182, 202, 209, 217, 237, 249, 255, 260, 350, 365, 375, 390, 460, 500, 518, 584, 595], "q = (1/2, 1/2, 0)": [72, 76, 101, 111, 134, 173, 174, 180, 199, 217, 220, 221, 244, 252, 271, 353, 361, 385, 392, 461, 500, 519, 585, 593], "q = (0, 0, 1/2)": [94, 98, 103, 114, 130, 154, 178, 179, 192, 208, 215, 232, 280, 289, 300, 304, 330, 344, 358, 467, 513, 553, 571, 620], "q = (1/2, 1/2, 1/2)": [95, 104, 106, 115, 125, 134, 144, 171, 197, 222, 231, 244, 263, 286, 306, 313, 328, 336, 357, 467, 519, 549, 572, 619], "q = (0, 1/2, 0)": [96, 99, 104, 114, 127, 129, 177, 188, 191, 223, 227, 237, 262, 289, 308, 310, 328, 334, 373, 474, 506, 559, 571, 607], "q = (1/2, 0, 0)": [98, 101, 103, 117, 122, 126, 177, 184, 203, 203, 223, 249, 261, 294, 306, 308, 320, 346, 370, 468, 509, 560, 575, 612]}, "dispersion_cm-1": {"(ζ, 0, 0)": {"ζ = 0": [0, 0, 0, 132, 146, 148, 184, 206, 217, 231, 232, 243, 246, 252, 265, 310, 347, 370, 385, 434, 520, 536, 580, 611], "ζ = 1/8*": [32, 34, 38, 128, 143, 152, 183, 204, 210, 222, 236, 239, 246, 259, 272, 318, 345, 361, 380, 442, 517, 541, 579, 611], "ζ = 1/4*": [61, 65, 72, 119, 136, 159, 171, 199, 206, 213, 224, 243, 253, 271, 284, 332, 337, 345, 372, 456, 512, 550, 578, 612], "ζ = 3/8*": [86, 90, 94, 114, 126, 145, 173, 189, 201, 212, 220, 247, 259, 285, 297, 319, 327, 348, 368, 465, 509, 557, 576, 612], "ζ = 1/2": [98, 101, 103, 117, 122, 126, 177, 184, 203, 203, 223, 249, 261, 294, 306, 308, 320, 346, 370, 468, 509, 560, 575, 612]}, "(0, ζ, 0)": {"ζ = 0": [0, 0, 0, 132, 139, 148, 184, 211, 217, 230, 231, 243, 244, 251, 265, 310, 348, 376, 385, 434, 525, 536, 579, 602], "ζ = 1/8*": [32, 34, 38, 130, 131, 158, 184, 201, 215, 226, 230, 235, 251, 258, 272, 314, 346, 365, 383, 443, 520, 543, 578, 603], "ζ = 1/4*": [61, 65, 72, 118, 127, 169, 174, 193, 206, 216, 229, 239, 251, 272, 287, 322, 339, 346, 378, 458, 512, 551, 576, 604], "ζ = 3/8*": [85, 89, 97, 110, 123, 150, 181, 185, 196, 218, 230, 237, 257, 284, 300, 320, 333, 334, 374, 470, 507, 557, 572, 606], "ζ = 1/2": [96, 99, 104, 114, 127, 129, 177, 188, 191, 223, 227, 237, 262, 289, 308, 310, 328, 334, 373, 474, 506, 559, 571, 607]}, "(0, 0, ζ)": {"ζ = 0": [0, 0, 0, 132, 144, 148, 184, 207, 217, 231, 240, 243, 244, 246, 265, 310, 350, 368, 382, 434, 523, 536, 580, 604], "ζ = 1/8*": [28, 33, 42, 130, 141, 149, 183, 198, 219, 226, 236, 240, 248, 257, 269, 315, 345, 364, 376, 442, 520, 540, 578, 607], "ζ = 1/4*": [55, 63, 82, 122, 134, 152, 178, 189, 215, 218, 226, 234, 261, 271, 280, 324, 332, 354, 367, 455, 516, 546, 575, 612], "ζ = 3/8*": [77, 88, 110, 114, 125, 155, 174, 183, 202, 213, 216, 232, 274, 283, 292, 315, 330, 346, 361, 464, 513, 551, 572, 618], "ζ = 1/2": [94, 98, 103, 114, 130, 154, 178, 179, 192, 208, 215, 232, 280, 289, 300, 304, 330, 344, 358, 467, 513, 553, 571, 620]}}, "density_of_states": {"bin_width_cm-1": 40, "percent_of_modes": [0, 4, 11, 9, 11, 13, 11, 5, 10, 5, 0, 4, 4, 4, 6, 3]}, "mean_frequency_cm-1": 283, "mean_frequency_by_element_cm-1": {"Ag": 239, "Mg": 310, "F": 285}, "debye_temperature_of_the_mean_frequency_K": 542, "widest_gap_cm-1": 25, "branch_groups": [{"branches": 19, "range_cm-1": [0, 409], "kinetic_energy_percent": {"F": 74, "Mg": 14, "Ag": 13}}, {"branches": 1, "range_cm-1": [434, 486], "kinetic_energy_percent": {"F": 88, "Ag": 10}}, {"branches": 4, "range_cm-1": [496, 620], "kinetic_energy_percent": {"F": 77, "Ag": 13}}], "zero_point_energy_meV_per_atom": 52.6, "vibrational_free_energy_meV_per_atom": {"50 K": 52, "100 K": 50, "200 K": 39, "298 K": 18, "600 K": -83, "1000 K": -275}, "vibrational_entropy_J_per_K_mol_atoms": {"50 K": 1.7, "100 K": 6.3, "200 K": 16.0, "298 K": 23.7, "600 K": 39.5, "1000 K": 51.9}, "isochoric_heat_capacity_J_per_K_mol_atoms": {"50 K": 3.8, "100 K": 10.1, "200 K": 17.6, "298 K": 20.9, "600 K": 23.8, "1000 K": 24.5}, "isochoric_specific_heat_at_298_K_J_per_g_K": 0.679, "mean_on_site_force_constant_N_per_m": {"Ag": 589, "Mg": 159, "F": 118}, "rms_displacement_along_one_axis_at_298_K_Å": {"Ag": 0.083, "Mg": 0.097, "F": 0.12}, "rms_displacement_along_one_axis_at_0_K_Å": {"Ag": 0.035, "Mg": 0.054, "F": 0.066}, "rms_displacement_by_axis_at_298_K_Å": {"Ag": {"a": 0.084, "b": 0.086, "c": 0.082}, "Mg": {"a": 0.098, "b": 0.102, "c": 0.095}, "F": {"a": 0.115, "b": 0.12, "c": 0.123}}}, "ground_state": {"method": "r²SCAN", "program": "dft", "energy_above_hull_meV_per_atom": 32, "magnetic_order": "antiferromagnetic", "kind_of_order_is_decided_in_this_method": false}, "notes_on_the_results": {"notes": ["The zone's boundary is listed only where a wave doubles the cell. The softest mode there has 52% of its kinetic energy on Ag, 36% on F and 11% on Mg.", "The forces are those of its calculated antiferromagnetic order at 0 K.", "The remaining notes are on the crystal's structure and ground state.", "The magnetic order is undecided, since the lowest states are too close to rank with confidence.", "The gap depends on the order: in r²SCAN and on the same k-points, another state, with a net moment of 1.0 μB per formula unit, has a gap that is 0.05 eV narrower.", "Without a U, the gap in r²SCAN of a compound with moments on an open d shell can be several times too narrow."]}, "run_times": {"this_property": ["r²SCAN single point, 124 runs (spin-polarised): from 20 s (16 atoms, 320 k-points) to 3.3 min (32 atoms, 160 k-points) on 16 vCPUs, summing to 3.3 h.", "PBEsol+U single point, 4 runs (16 atoms, spin-polarised): from 13 s (32 k-points, light settings) to 21 s (60 k-points) on 4 vCPUs (Intel Xeon), summing to 65 s.", "PBEsol+U single point, 2 runs (16 atoms, spin-polarised): 18 s (210 k-points) and 21 s (256 k-points) on 16 vCPUs (Intel Xeon).", "PBEsol+U search for the lowest filling of the orbitals, 2 runs (16 atoms, 18 k-points, spin-polarised, light settings): 7 to 12 s each on 4 vCPUs (Intel Xeon).", "PBEsol+U relaxation (16 atoms, 108 k-points, spin-polarised, 8 steps): 20 s on 16 vCPUs (Intel Xeon).", "PBEsol+U single point with band energies, 2 runs (16 atoms, 210 k-points, spin-polarised): 12 s (bands at 77 k-points) and 23 s (bands at 336 k-points) on 16 vCPUs.", "PBEsol+U DFPT permittivity and Born charges with their ground state (16 atoms, 120 k-points, 240-point k-mesh for the field's response in a reduced basis, spin-polarised): 5.4 min on 16 vCPUs (Intel Xeon).", "phonopy, phonon spectrum and thermal properties from given force constants (8 atoms): 4 s on 4 vCPUs (AMD EPYC).", "phonopy, phonon density of states from given force constants (8 atoms): 4 s on 4 vCPUs (AMD EPYC).", "phonopy, phonon dispersion from given force constants (8 atoms): 2 s on 4 vCPUs (AMD EPYC).", "Together these used 55 vCPU-hours."]}}